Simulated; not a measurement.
{"formula": "K2Mg2TeO6", "space_group": "C2/m", "property": "effective masses", "method": {"name": "r²SCAN without spin–orbit coupling or phonons, as the bare bands' conductivity masses, averaged over each edge's carriers at 300 K", "program": "The DFT code and BoltzTraP2 26.3.1", "known_error": "We have no test on bands as narrow as its holes', whose masses depend strongly on the functional, and whose real carriers often hop as small polarons, while in our tests the electrons' masses of 12 semiconductors were 8% off HSE06's."}, "notes": ["A carrier's mass is the harmonic mean over directions.", "The distance to the next band is the least at one k-point, among the states within 0.1 eV of the edge.", "Coordinates of k are in the reciprocal axes of the conventional cell.", "The remaining notes are on the crystal's structure and ground state.", "The gap in r²SCAN is typically 20 to 30% too narrow, by our tests."], "structure": {"cell": {"a": 5.357, "b": 9.147, "c": 6.515, "beta": 107.88}, "sites": [["K", "4g", 0, 0.1745, 0], ["Mg", "4h", 0, 0.335, 0.5], ["Te", "2c", 0, 0, 0.5], ["O", "4i", 0.2445, 0, 0.3328], ["O", "8j", 0.2142, 0.1556, 0.6698]], "relaxed_in": "r²SCAN", "starting_structure": "a calculated one, made by putting other elements into a structure from the Materials Project or the Crystallography Open Database and relaxing it with the learned potential PET-OMat"}, "values": {"electron_mass_mₑ": 0.53, "electron_masses_by_direction_mₑ": {"at 5° from a": 0.47, "along b": 0.49, "at 5° from the normal to the ab plane": 0.65}, "electron_density_of_states_mass_mₑ": 0.52, "effective_density_of_conduction_states_at_300_K_per_cm3": 9.4e+18, "conduction_bottom_at": "Γ", "distance_to_the_next_conduction_band_eV": 2.66, "hole_mass_mₑ": 5.0, "hole_masses_by_direction_mₑ": {"along b": 3.2, "along a": 5.1, "normal to the ab plane": 11}, "hole_density_of_states_mass_mₑ": 4.7, "effective_density_of_valence_states_at_300_K_per_cm3": 2.6e+20, "valence_top_at": "zone-boundary point k = (0, 1, 0)", "distance_to_the_next_valence_band_eV": 0.15}, "ground_state": {"method": "r²SCAN", "program": "dft", "energy_above_hull_meV_per_atom": 0, "magnetic_order": "none"}, "run_times": {"this_property": ["r²SCAN single point with band energies (11 atoms, 63 k-points, bands at 107 k-points): 20 s on 4 vCPUs (Intel Xeon).", "r²SCAN single point with band energies, 4 runs (11 atoms, 63 k-points): from 6 s (bands at 130 k-points) to 13 s (bands at 297 k-points) on 16 vCPUs (AMD EPYC), summing to 37 s.", "BoltzTraP2, band interpolation and Boltzmann transport (11 atoms, 4 bands, 494 irreducible k-points): 8 s on 4 vCPUs (AMD EPYC).", "Together these used 12 vCPU-minutes."]}}